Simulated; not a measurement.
{"formula": "LaPtAl", "space_group": "Pnma", "property": "surface energy and work function", "of": {"face": "(0 0 1)", "termination": "Al, with Pt at 0.40 Å beneath it as cut"}, "method": {"name": "r²SCAN on a slab", "program": "dft", "known_error": "In our r²SCAN tests, work functions were 0.2 eV too low on average and up to 0.7 (37 faces of 16 crystals), and five elements' mean surface energies within 21% of measurement; compounds' are untested."}, "notes": ["The surface stress is rough: in our test on one face of a metal, it went from 0.8 to 1.9 N/m with the mesh and the thickness.", "The slab is bare and stoichiometric. A learned potential (PET-OMat) chose its cut and starting positions, from which r²SCAN relaxed it. A reconstruction may have been missed, and no other thickness was tried.", "The values leave out spin–orbit coupling."], "values": {"surface_energy_J_per_m2": 1.32, "work_function_eV": 3.77, "tensile_surface_stress_averaged_over_directions_N_per_m": 1.8, "outer_atoms_move_out_from_slab_middle_A": {"Al": -0.14}}, "structure": {"cell": {"a": 7.303, "b": 4.569, "c": 7.828}, "sites": [["La", "4c", 0.0384, 0.25, 0.1754], ["Pt", "4c", 0.2879, 0.25, 0.8823], ["Al", "4c", 0.1386, 0.25, 0.5661]], "relaxed_in": "r²SCAN", "starting_structure": "a calculated one from the Materials Project", "slab": {"atoms": 24, "thickness_A": 15.7, "surface_cell": {"a": 4.57, "b": 7.3, "gamma": 90.0}}}, "ground_state": {"method": "r²SCAN", "program": "dft", "energy_above_hull_meV_per_atom": 0, "magnetic_order": "none"}, "notes_on_the_results": {"notes": ["The cut breaks 12.0 La–Al (3.14 to 3.48 Å), 12.0 Pt–Al (2.75 Å), 6.0 Al–Al (3.22 Å), 6.0 La–La (3.62 Å) and 6.0 La–Pt (2.93 Å) bonds per nm², for the two new faces together.", "Another cut of this face gives 1.33 J/m²."]}, "run_times": {"this_property": ["The learned potential PET-OMat, first guess at the structure, which DFT may not use (12 atoms): 10 s on 4 vCPUs (AMD EPYC).", "The learned potential PET-OMat, screening and relaxations of candidate slabs, 3 runs (at most 112 atoms): from 43 s (1 face) to 3.4 min (13 faces) on 16 vCPUs, summing to 4.8 min.", "r²SCAN relaxation in a fixed cell, 4 runs (24 atoms, cell with vacuum): from 18 s (40 k-points, 5 steps) to 66 s (32 k-points, 7 steps) on 16 vCPUs, summing to 2.6 min.", "r²SCAN single point, 7 runs: from 9 s (12 atoms, 756 k-points) to 84 s (24 atoms, 72 k-points, cell with vacuum) on 16 vCPUs, summing to 4.0 min.", "Together these used 3.1 vCPU-hours.", "These runs were for 4 cuts of its faces together."]}}